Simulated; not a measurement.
{"formula": "LaEuSe2", "space_group": "R-3m", "property": "magnetic ground state among collinear orders", "method": {"name": "r²SCAN+rVV10", "program": "dft", "known_error": "On compounds whose moments are Eu's in our tests, it told rightly whether a magnet has a net moment or is an antiferromagnet in 40 of 65, gave a net moment to 25 of the 51 antiferromagnets, and gave moments to all 6 that have no magnetic order. Its competing phases and elements may have used any of our builds. Put on one zero, their energies agreed within 0.13 meV per atom in nine of ten, but about one magnetic run in fifty ended in another state."}, "notes": ["The moments are spins alone, and a site's is that within a sphere whose radius is about 0.4 of its atom's shortest bond.", "r²SCAN puts Eu's filled 4f levels too high, which narrows the gap of a compound of divalent Eu or closes it, and its volume can be 5% too small."], "caution": "Some of these results are doubtful; see the notes after them.", "structure": {"cell": {"a": 4.279, "c": 21.1}, "sites": [["La", "3a", 0, 0, 0], ["Eu", "3b", 0, 0, 0.5], ["Se", "6c", 0, 0, 0.2488]], "relaxed_in": "r²SCAN+rVV10", "starting_structure": "a calculated one from the Alexandria database"}, "values": {"magnetic_order": "antiferromagnetic", "kind_of_order_is_decided_in_this_method": true, "net_moment_μB_per_formula_unit": 0.0, "site_moments_μB": {"Eu": [6.81, -6.81]}, "list_of_orders": [{"order": "the ground state's order (spins opposed in none of the Eu–Eu pairs at 4.28 Å, none at 7.41 Å and all at 7.45 Å)", "energy_meV_per_magnetic_atom": -6.7}, {"order": "parallel spins", "energy_meV_per_magnetic_atom": 0}, {"order": "spins opposed in 2/3 of the Eu–Eu pairs at 4.28 Å, 2/3 at 7.41 Å and 1/3 at 7.45 Å", "energy_meV_per_magnetic_atom": 3.1}, {"order": "spins opposed in 2/3 of the Eu–Eu pairs at 4.28 Å, 2/3 at 7.41 Å and 2/3 at 7.45 Å", "energy_meV_per_magnetic_atom": 3.9}]}, "ground_state": {"method": "r²SCAN+rVV10", "program": "dft", "energy_above_hull_meV_per_atom": 10}, "notes_on_the_results": {"notes": ["By their coarse meshes of k-points, the list's energies can be several meV off.", "Another structure of this formula, one from OQMD in space group P4/mmm, lies 7 meV per atom below the crystal.", "Spins are parallel out to 7.41 Å, and opposed in all of the Eu–Eu pairs at 7.45 Å and in none at 8.56 Å. The spins form alternating (001) layers, 7.0 Å apart.", "This is the lowest state found from nine collinear starts. The list's distances and energies, per Eu, are from rougher runs with fewer k-points, on the structure relaxed from parallel spins. With the full k-points, and relaxed only where that promised a gain, this state lies 5.1 meV per Eu below parallel spins. Relaxing this order promised next to no gain, so its structure is the one to which the parallel start relaxed. The list leaves out further states, from +4.2 up.", "r²SCAN+rVV10 can choose the wrong magnetic order in a metal."]}}